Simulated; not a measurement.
{"formula": "WS2", "space_group": "P-6m2", "property": "orbital make-up of the electronic states", "method": {"name": "r²SCAN+rVV10, with Löwdin's projections of the states", "program": "our DFT code", "known_error": "In our tests on 61 crystals, our DFT code and VASP agreed within 0.05 eV on a centre and 1 point on a share nine times in ten, but another choice of orbitals often changes a share by 10 to 60% of itself, and typically moves a centre by 0.1 eV, or by 0.3 for an early metal's d and 0.7 for a metal's p."}, "notes": ["Our DFT code projects the states on free atoms' orbitals, made orthogonal by Löwdin's method, and our own script averages over energy, so counts and shares are approximate.", "A shell's centre is the mean energy of the middle 80% of its filled states, over all its element's atoms, and its marks are the means around their 10% and 90% points. Its count includes its share of the bonds, so a formally empty shell has one too.", "Energies are from the valence-band top, and states are counted down to −17 eV. A shell may have gaps between its marks, so its centre is a mean and needn't be a level. Weight in a distant band can pull a mark far out, and the centre too.", "The shares of the highest filled and the lowest empty state are means over any states that are degenerate with them. Those within 0.3 eV can differ, since a flatter band nearby can outweigh that state.", "The rest of the states lies in shells that aren't named, such as most elements' outer s, or in no orbital, as between the atoms. Most metals' empty p shells aren't projected on, so their neighbours' counts and shares take in part of that weight.", "These states are calculated without spin–orbit coupling, which would split W 5d.", "The remaining notes are on the crystal's structure and ground state.", "The gap in r²SCAN+rVV10 is typically 20 to 30% too narrow, by our tests."], "values": {"filled_shells": {"W 5d": {"electrons_per_atom": 4.9, "centre_eV": -3.93, "lower_mark_eV": null, "upper_mark_eV": -1.2}, "S 3p": {"electrons_per_atom": 4.3, "centre_eV": -4.17, "lower_mark_eV": -6.7, "upper_mark_eV": -2.0}}, "shares_within_0.3_eV_of_the_valence_band_top_percent": {"W 5d": 60, "S 3p": 33, "the rest": 7}, "shares_within_0.3_eV_of_the_conduction_band_bottom_percent": {"W 5d": 59, "S 3p": 31, "the rest": 9}, "shares_of_the_highest_filled_state_percent": {"W 5d": 60, "S 3p": 33, "the rest": 7}, "shares_of_the_lowest_empty_state_percent": {"W 5d": 52, "S 3p": 39, "the rest": 9}}, "structure": {"cell": {"a": 3.169, "c": 19.319}, "sites": [["W", "1a", 0, 0, 0], ["W", "2h", "1/3", "2/3", 0.3233], ["S", "2g", 0, 0, 0.2424], ["S", "2g", 0, 0, 0.4042], ["S", "2h", "1/3", "2/3", 0.0809]], "relaxed_in": "r²SCAN+rVV10", "starting_structure": "a calculated one from the Alexandria database"}, "ground_state": {"method": "r²SCAN+rVV10", "program": "our DFT code", "energy_above_hull_meV_per_atom": 8, "magnetic_order": "none"}, "notes_on_the_results": {"notes": ["Part of W 5d lies far down, among the s bands, which pull its lower mark down to −9.6 eV, so that isn't given as a value.", "The remaining notes are on the crystal's structure and ground state.", "The crystal lies 8 meV per atom above another structure of this formula, a measured one (COD 9012191) in space group P6_3/mmc."]}, "run_times": {"this_property": ["Our DFT code, r²SCAN+rVV10 single point with density of states (9 atoms, 243 k-points, 1,200-point k-mesh for the density of states): 11 s on 16 vCPUs (AMD EPYC)."]}}